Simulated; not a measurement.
{"formula": "Sr2ZnWO6", "space_group": "P2_1/c", "property": "elastic stiffness", "method": {"name": "r²SCAN, from the stresses under strains of about 1% with the atoms relaxed, at 0 K", "program": "dft", "known_error": "In our tests of r²SCAN on semiconductors and insulators without moments, the bulk modulus was typically 6% from the measured one (167 crystals), and the shear modulus 4%, mostly too high (57)."}, "notes": ["The constants are the independent ones, in Voigt's notation, with x along a and y in the plane of a and b.", "The first three moduli are a polycrystal's, as Hill's means of Reuss's and Voigt's bounds, and they give the sound speeds and the Debye temperature. The hydrostatic bulk modulus is a single crystal's, in the limit of zero pressure. The minimum conductivity is Cahill's estimate of what vibrations alone would carry in the same solid fully disordered, at high temperature, and isn't the crystal's.", "An elastically stable crystal can still have unstable vibrations.", "The values leave out spin–orbit coupling.", "The remaining notes are on the crystal's structure and ground state.", "In a wide-gap oxide of Ti, V, Nb, Ta, Mo or W, the gap in r²SCAN is typically 0 to 15% below the measured edge of absorption, by our tests.", "With spin–orbit coupling a gap in r²SCAN is usually too narrow, so it needn't be nearer the real one than the gap without."], "values": {"bulk_modulus_GPa": 151, "shear_modulus_GPa": 60.9, "young_modulus_GPa": 161, "poisson_ratio": 0.32, "elastically_stable": true, "elastic_constants_GPa": {"C11": 245, "C12": 93.2, "C13": 131, "C22": 235, "C23": 109, "C33": 211, "C44": 77.5, "C55": 82.1, "C66": 39.6, "C15": -3.4, "C25": -0.1, "C35": 1.7, "C46": -1.6}, "density_g_per_cm3": 6.92, "hydrostatic_bulk_modulus_GPa": 150, "bulk_modulus_bounds_GPa": [150, 151], "shear_modulus_bounds_GPa": [58.1, 63.7], "universal_anisotropy_index": 0.49, "bulk_over_shear_modulus": 2.47, "young_moduli_along_x_y_z_GPa": [160, 175, 124], "linear_compressibilities_along_x_y_z_per_TPa": [1.94, 2.43, 2.28], "longitudinal_sound_speed_km_per_s": 5.79, "transverse_sound_speed_km_per_s": 2.97, "mean_sound_speed_km_per_s": 3.32, "debye_temperature_K": 427, "minimum_lattice_thermal_conductivity_W_per_m_K": 1.2}, "structure": {"cell": {"a": 5.627, "b": 5.607, "c": 9.713, "beta": 125.35}, "sites": [["Sr", "4e", 0.2524, 0.017, 0.7495], ["Zn", "2a", 0, 0, 0], ["W", "2d", 0.5, 0, 0.5], ["O", "4e", 0.2077, 0.0063, 0.2609], ["O", "4e", 0.2666, 0.7173, 0.0273], ["O", "4e", 0.3125, 0.2373, 0.0279]], "relaxed_in": "r²SCAN", "starting_structure": "a measured one from the Crystallography Open Database"}, "ground_state": {"method": "r²SCAN", "program": "dft", "energy_above_hull_meV_per_atom": 0, "magnetic_order": "none"}, "run_times": {"this_property": ["r²SCAN relaxation in a fixed cell for the elastic constants, 4 runs (20 atoms, 72 k-points): from 18 s (1 step) to 35 s (4 steps) on 4 vCPUs (Intel Xeon), summing to 1.9 min.", "r²SCAN relaxation in a fixed cell for the elastic constants, 5 runs (20 atoms, 72 k-points): from 11 s (4 steps) to 33 s (5 steps) on 16 vCPUs, summing to 91 s.", "Together these used 32 vCPU-minutes."]}}